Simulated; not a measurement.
{"formula": "ScGa7N8", "space_group": "Cm", "property": "point defect", "of": {"defect": "Mg on Ga's site", "site": ["Ga", "4b", 0.2518, 0.2526, 0.5012]}, "method": {"name": "HSE06 supercell at one k-point, with the atoms relaxed from where r²SCAN left them after a search in PBEsol, and corrected for its size, with r²SCAN's changes of energy in a larger supercell of 128 atoms", "program": "VASP 6.6.1, with our DFT code for the band gap and the permittivities, and pydefect 0.10.1 for the correction", "known_error": "Only two deep acceptors' levels were checked, which were 0.06 and 0.13 eV deeper than measured; it binds localised holes less deeply than our study in r²SCAN, by up to 2 eV in the widest gaps; those tests had no larger supercell and no relaxation in the hybrid."}, "notes": ["Only the nearest neighbours are listed, so longer bonds may be left out. An element's sites are numbered in the order in which the structure lists them.", "The remaining notes are on the crystal's structure and ground state.", "The gap in r²SCAN is typically 20 to 30% too narrow, by our tests."], "caution": "Some of these results are doubtful; see the notes after them.", "structure": {"cell": {"a": 10.434, "b": 6.445, "c": 7.64, "beta": 133}, "sites": [["Sc", "2a", 0, 0, 0], ["Ga", "2a", 0.0884, 0, 0.6671], ["Ga", "2a", 0.504, 0, 0.0043], ["Ga", "2a", 0.5812, 0, 0.6645], ["Ga", "4b", 0.2518, 0.2526, 0.5012], ["Ga", "4b", 0.338, 0.248, 0.1709], ["N", "2a", 0.1984, 0, 0.9997], ["N", "2a", 0.2771, 0, 0.6679], ["N", "2a", 0.6937, 0, 0.0023], ["N", "2a", 0.7623, 0, 0.6538], ["N", "4b", 0.027, 0.2599, 0.1763], ["N", "4b", 0.4406, 0.2518, 0.5021]], "relaxed_in": "r²SCAN", "starting_structure": "an ordered model of a disordered alloy, made by putting other elements into a structure from the Materials Project or the Crystallography Open Database and relaxing it with the learned potential PET-OMat"}, "values": {"host_band_gap_eV": 3.38, "stable_charges": [0, -1], "further_charges_may_be_stable": true, "transition_levels": [{"charges": "0/-1", "above_valence_band_eV": 0.43, "below_conduction_band_eV": 2.95}], "capture_of_a_carrier": {"charge_before": 0, "captures": "electron", "zero_phonon_line_eV": 2.95, "relaxation_energy_eV": 0.52, "mean_phonon_energy_meV": 62, "huang_rhys_factor": 8.3, "classical_barrier_to_nonradiative_capture_eV": 2.86, "emission_peak_if_radiative_eV": 2.43, "emission_width_at_300_K_eV": 0.46}}, "ground_state": {"method": "r²SCAN", "program": "our DFT code", "energy_above_hull_meV_per_atom": 71, "magnetic_order": "none"}, "notes_on_the_results": {"notes": ["Charges from +1 to −1 were calculated, in a supercell of 64 atoms whose images lie 10.0 Å apart. There, at one mean-value k-point, away from Γ, VASP relaxed 44 defect structures with PBEsol, and then, with r²SCAN, the best at each charge that the defect held. A relaxation stops, often at its first step in the second functional, once it is predicted to gain under 4 meV more in the first or 8 meV in the second, and that gain is counted. One that runs out of steps may have up to 50 meV left. The size correction (after Kumagai and Oba) uses a static permittivity of 10.1 to 11.2 by axis. Each of three sites of Ga had its own search through the charges. The numbers here are for the site Ga4, on which the defect costs least in r²SCAN, to within 0.05 eV, at a charge of 0. Of the five sites that Ga has, only three were calculated.", "VASP then relaxed the perfect cell and four of the defect's structures in HSE06, on the same lattice. The perfect cell's atoms moved by up to 0.01 Å, which gained 0.00 eV, and the defect's structures were given the same moves beforehand. The valence-band top is the perfect cell's highest level, moved by r²SCAN's step from its k-point to the true top, and the gap of 3.4 eV is HSE06's by our DFT code.", "With r²SCAN, VASP also relaxed the states that are stable or nearly so in a larger supercell, of 128 atoms whose images lie 12.3 Å apart, and corrected them likewise. That changed their energies by +0.05 eV at 0 and +0.04 eV at −1. HSE06 wasn't run in that cell, and its energies at those charges are given the same changes.", "As the Fermi level rises through the gap, the defect's charge goes from 0 to −1. (0/−1) lies 0.43 eV above the valence-band top and 2.95 eV below the conduction-band bottom. No positive state was found to be stable in the gap (but no starting structure put a second hole into the first one's distortion).", "Counting from the valence-band top, the study from r²SCAN's energies, in the same gap, has (0/−1) at 0.62 eV. That study's energy at a charge of 0 isn't plain r²SCAN's, whose self-interaction tends to spread a carrier. The trapped hole's energy is taken from its orbital, as calculated in the same structure without that carrier.", "At a charge of −1, it has 4 N at 2.03 to 2.06 Å, where Ga had 4 N at 1.93 to 1.97 Å. At a charge of 0, with one unpaired electron and 50% of the atoms' spin on one N, it has 4 N at 2.02 to 2.10 Å, where Ga had 4 N at 1.93 to 1.97 Å.", "At a charge of +1 it can rearrange, but the best such structure that was found misses being stable by 0.48 eV where it comes nearest: it has 4 N at 1.96 to 2.00 Å, where Ga had 4 N at 1.93 to 1.97 Å, and lies 0.5 Å off the site, and 2 N atoms have moved 0.7 Å off their sites.", "The defect's own relaxation in HSE06 gained 0.01 eV at +1, 0.09 eV at 0 and 0.01 eV at −1. With self-interaction taken out, the study in r²SCAN traps a hole 0.62 eV from the valence-band top, at a charge of 0. Methods can differ by half an eV or more on such a carrier, even on one structure.", "At a charge of 0 the defect can capture an electron from the conduction-band bottom, which frees 2.95 eV. The atoms then move, by 1.4 amu^½ Å in mass-weighted distance, and give 0.52 eV to phonons, so the emission peaks at 2.43 eV. Of that relaxation, 0.16 eV is the correction for the cell's size, mostly for the ions' polarisation beyond it. The motion and its forces are only those within the cell. By the forces that set off that motion, the phonons' mean energy is 62 meV, and so the Huang–Rhys factor is 8.3. That makes the band 0.42 eV wide at half its height in the cold, and 0.46 eV at 300 K. The two states' parabolas cross 2.9 eV up, which is the classical barrier to capture without light. Any error in HSE06's gap passes into these energies. Stiff modes rule the phonons' mean energy, so the Huang–Rhys factor is a lower bound. In our one test, HSE06 put the emission of C in GaN 0.6 eV too low.", "The levels on the other sites are only for information, and are from r²SCAN's energies in the first supercell, counted from HSE06's valence-band top. On Ga1 it costs 0.08 eV less in mid-gap, and has (0/−1) at 0.48 eV. On Ga5 it costs 0.06 eV less in mid-gap, and has (0/−1) at 0.50 eV.", "HSE06 often makes so wide a gap too narrow, by a few tenths of an eV or, in the widest, by over 2 eV, so levels may lie further from one edge or both than is given, and one just inside the true gap may be missed."]}, "run_times": {"this_property": ["Our DFT code, r²SCAN single point (16 atoms, 45 k-points): 11 s on 4 vCPUs (Intel Xeon 6975P-C).", "Our DFT code, HSE06 single point with band energies (16 atoms, 45 k-points, bands at 5 k-points): 92 s on 16 vCPUs (AMD EPYC).", "Our DFT code, r²SCAN single point with band energies (16 atoms, 100 k-points, bands at 4 k-points): 21 s on 4 vCPUs (AMD EPYC).", "Our DFT code, r²SCAN DFPT Γ-point phonons, permittivity and Born charges with their ground state (16 atoms, 96 k-points, further k-points of its own for the field's response): 2.6 min on 4 vCPUs (AMD EPYC 9R45).", "pydefect, finite-size charge corrections, 59 runs: 2 to 4 s each on 4 vCPUs, summing to 2.2 min.", "Its runs, timed or not, include those on the perfect crystal, and the semilocal search for the defect's structures."]}}